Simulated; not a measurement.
{"formula": "Ba3SrCa2Te6", "space_group": "C2/m", "property": "spin–orbit splittings at the band edges", "method": {"name": "r²SCAN with spin–orbit coupling", "program": "dft", "known_error": "In our tests on 11 semiconductors with no atom heavier than tellurium, r²SCAN's split-off energies were typically 5% under the measured ones (in Carrier and Wei, arXiv:cond-mat/0403409), while its gaps are usually too narrow, and its spin splittings have had only one test against measurement (Sakano et al., arXiv:1205.3005)."}, "notes": ["The bands, and so the gap, were made self-consistent with spin–orbit coupling, with no atom moved.", "The crystal has an inversion, which with time reversal keeps every level twofold, so no band's spins are split.", "Coordinates of k are in the reciprocal axes of the conventional cell.", "The remaining notes are on the crystal's structure and ground state.", "The gap in r²SCAN+rVV10 is typically 20 to 30% too narrow, by our tests.", "With spin–orbit coupling a gap in r²SCAN+rVV10 is usually too narrow, so it needn't be nearer the real one than the gap without."], "structure": {"cell": {"a": 20.774, "b": 4.76, "c": 9.539, "beta": 103.43}, "sites": [["Ba", "2a", 0, 0, 0], ["Ba", "4i", 0.3341, 0, 0.6678], ["Sr", "2c", 0, 0, 0.5], ["Ca", "4i", 0.3321, 0, 0.165], ["Te", "4i", 0.1645, 0, 0.5994], ["Te", "4i", 0.1722, 0, 0.0693], ["Te", "4i", 0.4934, 0, 0.2552]], "relaxed_in": "r²SCAN+rVV10", "starting_structure": "a calculated one from the Alexandria database"}, "values": {"r²SCAN_gap_without_the_coupling_eV": 1.87, "r²SCAN_gap_with_the_coupling_eV": 1.62, "valence_top_at": "Γ", "conduction_bottom_at": "zone-boundary point k = (1, 0, 0)", "valence_spin_splitting_meV": 0, "valence_spin_splitting_coefficient_α_eV_Å": 0, "conduction_spin_splitting_meV": 0, "conduction_spin_splitting_coefficient_α_eV_Å": 0}, "ground_state": {"method": "r²SCAN+rVV10", "program": "dft", "energy_above_hull_meV_per_atom": 23, "magnetic_order": "none"}, "notes_on_the_results": {"notes": ["Without the coupling, the valence edge at Γ has three levels within 57 meV. With it, the second pair of levels there lies 41 meV lower than the first, and the third 555 meV lower. The closest fit to one threefold level has a split-off energy of 532 meV. That doesn't count as a value, since without the coupling another level lies 482 meV lower, and the coupling here may be strong enough to mingle the two.", "Without the coupling, the conduction edge isn't a threefold level that lies clear of the other bands, so it gets no split-off energy."]}, "run_times": {"this_property": ["r²SCAN single point, 2 runs (12 atoms): 13 s (24 k-points) and 35 s (96 k-points) on 4 vCPUs (AMD EPYC).", "r²SCAN single point with band energies, 2 runs (12 atoms, 24 k-points): 13 s (bands at 74 k-points) and 13 s (bands at 44 k-points) on 16 vCPUs (AMD EPYC).", "r²SCAN single point with band energies (12 atoms, 24 k-points, bands at 11 k-points): 13 s on 4 vCPUs (AMD EPYC).", "r²SCAN+SOC single point with band energies (12 atoms, 24 k-points, with a search for the band edges over many further k-points): 26 s on 16 vCPUs (AMD EPYC).", "Together these used 18 vCPU-minutes."]}}